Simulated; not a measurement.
{"formula": "Ca3Ga2", "space_group": "P4/mbm", "property": "orbital make-up of the electronic states", "method": {"name": "r²SCAN, with Löwdin's projections of the states", "program": "our DFT code", "known_error": "In our tests on 61 crystals, our DFT code and VASP agreed within 0.05 eV on a centre and 1 point on a share nine times in ten, but another choice of orbitals often changes a share by 10 to 60% of itself, and typically moves a centre by 0.1 eV, or by 0.3 for an early metal's d and 0.7 for a metal's p."}, "notes": ["Our DFT code projects the states on free atoms' orbitals, made orthogonal by Löwdin's method, and our own script averages over energy, so counts and shares are approximate.", "A shell's centre is the mean energy of the middle 80% of its filled states, over all its element's atoms, and its marks are the means around their 10% and 90% points. Its count includes its share of the bonds, so a formally empty shell has one too.", "Energies are from the Fermi level, and states are counted down to −17 eV. A shell may have gaps between its marks, so its centre is a mean and needn't be a level. Weight in a distant band can pull a mark far out, and the centre too.", "Densities of states are of both spins, and are converged to about 5%, except beside narrow peaks and in dips. Those at the Fermi level are averaged over about 0.1 eV, so beside a steep edge they take in its tail.", "The rest of the states lies in shells that aren't named, such as most elements' outer s, or in no orbital, as between the atoms. Most metals' empty p shells aren't projected on, so their neighbours' counts and shares take in part of that weight.", "The empty d shell of Ca is projected on for the shares, and not for the counts.", "The d shell of Ca is wide enough to take in part of the neighbours' states, so its weight at the Fermi level can be too high."], "caution": "The crystal's structure or ground state is in some doubt; see the notes after the results.", "values": {"filled_shells": {"Ga 4s": {"electrons_per_atom": 1.6, "centre_eV": -5.78, "lower_mark_eV": -7.3, "upper_mark_eV": -2.8}, "Ga 4p": {"electrons_per_atom": 3.1, "centre_eV": -1.32, "lower_mark_eV": -3.8, "upper_mark_eV": -0.3}}, "states_at_the_fermi_level_per_eV_per_atom": 0.65, "mean_states_per_eV_per_atom_in_ranges_from_the_fermi_level": {"−1.5 to 0 eV": 0.69, "−0.3 to 0 eV": 0.61, "0 to 0.3 eV": 0.75, "0 to 1.5 eV": 0.71}, "shares_at_the_fermi_level_percent": {"Ca 3d": 46, "Ga 4p": 45, "Ga 4s": 1, "the rest": 9}, "states_at_the_fermi_level_per_eV_per_atom_of_its_element": {"Ca 3d": 0.49, "Ga 4s": 0.02, "Ga 4p": 0.72}}, "structure": {"cell": {"a": 8.27, "c": 4.103}, "sites": [["Ca", "2a", 0, 0, 0], ["Ca", "4h", 0.1742, 0.6742, 0.5], ["Ga", "4g", 0.3846, 0.8846, 0]], "relaxed_in": "r²SCAN", "starting_structure": "a calculated one from the Open Quantum Materials Database"}, "ground_state": {"method": "r²SCAN", "program": "our DFT code", "energy_above_hull_meV_per_atom": 49, "magnetic_order": "none"}, "notes_on_the_results": {"notes": ["Within 1.5 eV of the Fermi level the density of states, per eV and atom and averaged over about 0.1 eV, is highest (1.06) at the upper end of that range. Within 1.5 eV of the Fermi level it is lowest (0.51) at −1.25 eV.", "The remaining notes are on the crystal's structure and ground state.", "Another structure of this formula, one built by analogy with a form of Eu₃Ga₂, in space group C2/c, lies 40 meV per atom below the crystal."]}, "run_times": {"this_property": ["Our DFT code, r²SCAN single point with density of states, 2 runs (10 atoms, 225 k-points, 1,024-point k-mesh for the density of states): 16 to 27 s each on 16 vCPUs.", "Of these, the runs added for the analysis of the shells (methods run: r²SCAN) used 7.2 vCPU-minutes.", "Of these, the runs added for the analysis of the Fermi level (methods run: r²SCAN) used 4.3 vCPU-minutes.", "A calculation may also rest on runs that weren't added for it."]}}